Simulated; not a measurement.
{"formula": "SiSe2", "space_group": "P2_1/c", "property": "point defect", "of": {"defect": "Se on Si's site", "site": ["Si", "4e", 0.1231, 0.0644, 0.1221]}, "method": {"name": "HSE06 supercell at one k-point, with the atoms held where r²SCAN+rVV10 left them after a search in PBEsol, and corrected for its size", "program": "VASP 6.6.1, with our DFT code for the band gap and the permittivities, and pydefect 0.10.1 for the correction", "known_error": "This sort of defect wasn't checked systematically, but donors' levels deeper than 0.1 eV were 0.3 eV from measured ones on average, and anion vacancies' 0.5 eV."}, "notes": ["Charges from +2 to −2 were calculated, in a supercell of 72 atoms whose images lie 9.6 Å apart. There, at one mean-value k-point, away from Γ, VASP relaxed 18 defect structures with PBEsol, and then, with r²SCAN+rVV10, the best at each charge that the defect held. A relaxation stops, often at its first step in the second functional, once it is predicted to gain under 4 meV more in the first or 8 meV in the second, and that gain is counted. One that runs out of steps may have up to 50 meV left. The size correction (after Kumagai and Oba) uses a static permittivity of 5.0 to 7.2 by axis. Of two sites it is on the one that is lowest at a charge of +2, by 0.29 eV in PBEsol. Its other charges were started only there, and on another site its levels may differ.", "Only the nearest neighbours are listed, so longer bonds may be left out.", "The remaining notes are on the crystal's structure and ground state.", "The gap in r²SCAN+rVV10 is typically 20 to 30% too narrow, by our tests."], "caution": "Some of these results are doubtful; see the notes after them.", "values": {"host_band_gap_eV": 3.24, "stable_charges": [2, 0, -1, -2], "transition_levels": [{"charges": "+2/0", "above_valence_band_eV": 0.76, "below_conduction_band_eV": 2.49}, {"charges": "0/-1", "above_valence_band_eV": 1.98, "below_conduction_band_eV": 1.27}, {"charges": "-1/-2", "above_valence_band_eV": 2.45, "below_conduction_band_eV": 0.79}]}, "structure": {"cell": {"a": 6.302, "b": 16.984, "c": 6.173, "beta": 100.23}, "sites": [["Si", "4e", 0.1231, 0.0644, 0.1221], ["Si", "4e", 0.3649, 0.1951, 0.3578], ["Se", "4e", 0.0084, 0.0488, 0.7524], ["Se", "4e", -0.0024, 0.6809, 0.2584], ["Se", "4e", 0.4929, 0.1918, 0.7288], ["Se", "4e", 0.4856, 0.0778, 0.2434]], "relaxed_in": "r²SCAN+rVV10", "starting_structure": "a calculated one from the Materials Cloud three-dimensional crystals database, as copied in the data set Massive Atomic Diversity"}, "ground_state": {"method": "r²SCAN+rVV10", "program": "our DFT code", "energy_above_hull_meV_per_atom": 0, "magnetic_order": "none"}, "notes_on_the_results": {"notes": ["VASP then ran HSE06 on five of the defect's structures and on the perfect cell, with the atoms held. Those are the states that were stable in r²SCAN or might become so, and the hybrid hasn't tested any other charge. The valence-band top is the perfect cell's highest level, moved by r²SCAN's step from its k-point to the true top, and the gap of 3.2 eV is HSE06's by our DFT code.", "As the Fermi level rises through the gap, the defect's charge goes from +2 to 0, then −1, then −2. (+2/0) lies 0.76 eV above the valence-band top and 2.49 eV below the conduction-band bottom. It takes more than one electron at once (negative U), and there the charge +1 lies 0.15 eV higher. (0/−1) lies 1.98 eV above the valence-band top and 1.27 eV below the conduction-band bottom. (−1/−2) lies 2.45 eV above the valence-band top and 0.79 eV below the conduction-band bottom.", "Counting from the valence-band top, the study from r²SCAN+rVV10's energies, in the same gap, has (+2/0) at 0.57 eV; (0/−1) at 2.01 eV; (−1/−2) at 2.41 eV.", "At a charge of +2, it has 3 Se at 2.37 to 2.77 Å, where Si had 4 Se at 2.29 Å (of which 1 Se is now 3.14 Å away), and lies 0.8 Å off the site, and one Se atom has moved 1.3 Å away from the defect's site. At a charge of 0, it has 4 Se at 2.49 to 2.59 Å, where Si had 4 Se at 2.29 Å. At a charge of −1, with one unpaired electron and 90% of the atoms' spin on two Se, it has 3 Se at 2.40 to 2.66 Å, where Si had 4 Se at 2.29 Å (of which 1 Se is now 2.99 Å away), and lies 0.9 Å off the site, and 2 Se atoms have moved 0.6 to 0.7 Å away from the defect's site. At a charge of −2, it has 3 Se at 2.41 to 2.79 Å, where Si had 4 Se at 2.29 Å (of which 1 Se is now 3.63 Å away), and lies 1.2 Å off the site, and 4 Se atoms have moved 0.6 to 0.7 Å off their sites.", "HSE06 often makes so wide a gap too narrow, by a few tenths of an eV or, in the widest, by over 2 eV, so levels may lie further from one edge or both than is given, and one just inside the true gap may be missed."]}, "run_times": {"this_property": ["Our DFT code, r²SCAN single point, 2 runs (24 atoms): 21 s (16 k-points) and 58 s (64 k-points) on 4 vCPUs (Intel Xeon 6975P-C).", "Our DFT code, r²SCAN single point with band energies, 4 runs (24 atoms): from 17 s (30 k-points, bands at 4 k-points) to 80 s (16 k-points, bands at 30 k-points) on 4 vCPUs, summing to 3.1 min.", "Our DFT code, HSE06 single point with band energies (24 atoms, 16 k-points, bands at 2 k-points): 3.0 min on 32 vCPUs (AMD EPYC).", "Our DFT code, r²SCAN DFPT Γ-point phonons, permittivity and Born charges with their ground state (24 atoms, 30 k-points, further k-points of its own for the field's response): 8 s on one H100 GPU.", "pydefect, finite-size charge corrections, 20 runs: 2 to 3 s each on 4 vCPUs (AMD EPYC), summing to 47 s.", "Its runs, timed or not, include those on the perfect crystal, and the semilocal search for the defect's structures."]}}